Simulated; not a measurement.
{"formula": "CsK2Ag3Bi2", "space_group": "R-3m", "property": "Bader charges", "method": {"name": "r²SCAN+rVV10, with Bader's analysis of the density", "program": "our DFT code", "known_error": "In our tests on over 100 crystals, our DFT code's and VASP's mean charges of an element differed by 0.01 e in the median, and by about 0.3 e at most, in perchlorates, where our DFT code's match a calculation with all the electrons."}, "notes": ["A Bader charge is not an oxidation state: in a salt it's usually smaller, and in an alloy it also counts how the atoms share the space.", "Our own script averages the atoms' charges, and gives any maximum of the density on a bond between two like atoms of a non-metal or metalloid to those atoms.", "The values leave out spin–orbit coupling.", "The remaining notes are on the crystal's structure and ground state.", "The gap in r²SCAN+rVV10 is typically 20 to 30% too narrow, by our tests.", "With spin–orbit coupling a gap in r²SCAN+rVV10 is usually too narrow, so it needn't be nearer the real one than the gap without."], "structure": {"cell": {"a": 6.249, "c": 23.286}, "sites": [["Cs", "3a", 0, 0, 0], ["K", "6c", 0, 0, 0.4166], ["Ag", "9d", 0.5, 0, 0.5], ["Bi", "6c", 0, 0, 0.2581]], "relaxed_in": "r²SCAN+rVV10", "starting_structure": "a calculated one from the Open Quantum Materials Database"}, "values": {"mean_charges_e": {"Cs": 0.69, "K": 0.76, "Ag": -0.24, "Bi": -0.75}, "mean_basin_volumes_Å3": {"Cs": 39.9, "K": 22.6, "Ag": 28.5, "Bi": 46.0}}, "ground_state": {"method": "r²SCAN+rVV10", "program": "our DFT code", "energy_above_hull_meV_per_atom": 0, "magnetic_order": "none"}, "run_times": {"this_property": ["Our DFT code, r²SCAN+rVV10 single point with Bader charges (8 atoms, 196 k-points): 27 s on 4 vCPUs (Intel Xeon)."]}}